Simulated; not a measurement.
{"formula": "K2CaEuSb2", "space_group": "P-4m2", "property": "magnetic ground state among collinear orders", "method": {"name": "r²SCAN+rVV10", "program": "dft", "known_error": "On compounds whose moments are Eu's in our tests, it told rightly whether a magnet has a net moment or is an antiferromagnet in 40 of 65, gave a net moment to 25 of the 51 antiferromagnets, and gave moments to all 6 that have no magnetic order. Its competing phases and elements may have used any of our builds. Put on one zero, their energies agreed within 0.13 meV per atom in nine of ten, but about one magnetic run in fifty ended in another state."}, "notes": ["The moments are spins alone, and a site's is that within a sphere whose radius is about 0.4 of its atom's shortest bond.", "The values with spin–orbit coupling rest on a further run, with no atom moved and the spins started along c. All the others leave it out.", "r²SCAN can make the volume of a compound of divalent Eu 5% too small.", "r²SCAN puts europium's filled 4f states too high, so the real gap may be much wider than r²SCAN's.", "The ground state's two gaps alone don't show whether spin–orbit coupling has inverted the bands.", "With spin–orbit coupling a gap in r²SCAN+rVV10 is usually too narrow, unless the bands are inverted, so it needn't be nearer the real one than the gap without."], "caution": "Some of these results are doubtful; see the notes after them.", "structure": {"cell": {"a": 5.359, "c": 8.304}, "sites": [["K", "2g", 0, 0.5, 0.3691], ["Ca", "1a", 0, 0, 0], ["Eu", "1b", 0.5, 0.5, 0], ["Sb", "2g", 0, 0.5, 0.7909]], "relaxed_in": "r²SCAN+rVV10", "starting_structure": "a calculated one from the Open Quantum Materials Database"}, "values": {"magnetic_order": "antiferromagnetic", "kind_of_order_is_decided_in_this_method": true, "net_moment_μB_per_formula_unit": 0.0, "site_moments_μB": {"Eu": [6.91, -6.91]}, "with_spin_orbit": {"sizes_of_spin_moments_μB": {"Eu": 6.88}}, "without_it_on_the_same_k_points": {"sizes_of_spin_moments_μB": {"Eu": 6.91}}, "list_of_orders": [{"order": "the ground state's order (spins opposed in all of the Eu–Eu pairs at 5.36 Å and all at 8.30 Å)", "energy_meV_per_magnetic_atom": -2.3}, {"order": "spins opposed in all of the Eu–Eu pairs at 5.36 Å and none at 8.30 Å", "energy_meV_per_magnetic_atom": -2.1}, {"order": "spins opposed in half of the Eu–Eu pairs at 5.36 Å and none at 8.30 Å", "energy_meV_per_magnetic_atom": -0.2}, {"order": "spins opposed in half of the Eu–Eu pairs at 5.36 Å and all at 8.30 Å", "energy_meV_per_magnetic_atom": 0.0}, {"order": "parallel spins", "energy_meV_per_magnetic_atom": 0}]}, "ground_state": {"method": "r²SCAN+rVV10", "program": "dft", "energy_above_hull_meV_per_atom": 36}, "notes_on_the_results": {"notes": ["By their coarse meshes of k-points, the list's energies can be several meV off.", "Spins are opposed in all of the Eu–Eu pairs at 5.36 Å and in none at 7.58 Å. The spins form alternating (111) layers, 3.4 Å apart.", "This is the lowest state found from six collinear starts. The list's distances and energies, per Eu, are from rougher runs with fewer k-points, on the structure relaxed from parallel spins. With the full k-points, and relaxed only where that promised a gain, this state lies 2.2 meV per Eu below parallel spins. Relaxing this order promised next to no gain, so its structure is the one to which the parallel start relaxed. The list leaves out further states, from +0.3 up."]}}